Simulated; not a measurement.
{"material": "anatase TiO₂ with 2 In for Ti and 2 interstitial Li in 8 formula units, in the lowest arrangement found, stress-free", "wanted": "its permittivity, soft modes and gap, as a capacitor's dielectric", "series": ["anatase TiO₂ with 2 M for Ti and 2 interstitial Li in 8 formula units, in the lowest arrangement found, stress-free: M changes", "anatase TiO₂ with 2 In for Ti in 8 formula units, made neutral, in the lowest arrangement found, stress-free: what makes it neutral changes", "anatase TiO₂ with n times 1 In for Ti and 1 interstitial Li, in the lowest arrangement found, stress-free: the share changes"], "method": "Plane-wave PAW DFT in VASP 6.6.1 (a patched build, r10), at 0 K and without spin, in a neutral periodic cell, Ti₆In₂Li₂O₁₆. It has a cutoff of 600 eV, mostly the GW potentials, a correction for Pulay stress, and 8 k-points, moved a quarter of a step off Γ. The learned potential PET-MAD relaxed all 27 distinct arrangements of the added and missing atoms. It then searched for distortions from 201 shaken starts, and PBEsol relaxed its lowest 6 minima and went on from the lowest. The arrangements had two searches, of which the second and longer favoured symmetric ones, and replaced the first only if PBEsol put it 3 meV per formula unit lower. As the cell repeats, its added In and Li atoms form endless rows of sites under 4 Å apart. Each functional relaxed the atoms and the lattice itself, and went on downhill wherever a vibration at Γ was unstable, alone or with a strain, whose stiffness was taken from the learned potential. So only distortions with this cell's period were tried. Force constants are by central differences: along all 75 directions in PBEsol, and along the soft and polar ones (14 in r²SCAN+rVV10 and 16 in the LDA) in the others, with PBEsol's between the rest. Optical permittivities and Born charges are by perturbation theory, which VASP doesn't have for meta-GGAs. So each permittivity that is labelled r²SCAN+rVV10 has that functional's structure and forces, but PBEsol's optical part and Born charges on that structure. For fields of 1 MV/cm, the atoms are relaxed at fixed strain under the field's forces on their zero-field Born charges, with the symmetry that the field leaves. Gaps are on a finer mesh through Γ. A hybrid's is for the r²SCAN+rVV10 structure, as PBEsol's gap there plus the hybrid's change from it on a coarse mesh. The dielectric-dependent hybrid is PBE0 with its share of exact exchange set to 1 over PBEsol's mean optical permittivity there.", "definitions": "Permittivities are relative and at fixed strain, for one domain with classical ions at 0 K, and have no part from moving walls, hopping defects or carriers. a, b and c are the conventional axes of the ideal anatase structure, as this cell deforms them. Where it shears them, values along a, b and c are along the three perpendicular directions that lie nearest to them. A mean is a third of the trace. A numerical range is for every force constant being 0.1 eV/Å² stiffer or softer, and a permittivity is given as over a value where a direction that carries a dipole is too flat to resolve. The permittivity between two fields is the change in electric displacement over the change in field, each applied to the relaxed cell. An axis's soft mode is the lowest transverse vibration that gives at least a tenth of the ions' permittivity along it, or else the one that gives most. Where several give about a tenth, a slight change in the forces can change which that is. A negative frequency is an imaginary one. A polar distortion is one that allows a polarisation which the ions on their ideal sites wouldn't, and may be only a dopant's off-centring. Shifts are from the nearest ideal sites, less the anions' mean shift. Their polarisation has no part from the electrons, and includes that of the atoms that move around a dopant or vacancy, which isn't ferroelectricity. Space groups hold within 0.012 Å, and coordinations are Hoppe's effective ones. A cell's framework is the bonds of the cations on Ti's sites, up to 1.3 times each one's mean length. The cell counts as its phase while it keeps most of the ideal framework's bonds, gains few others, and keeps roughly its shape, so it may be tilted, distorted, or rebuilt around a dopant.", "known_errors": ["Against measurements, where the first method is judged by marks that were set beforehand. In these checks alone, a cell with any polar distortion counts as having a 1/ε of 0, since none of the measured crystals is ferroelectric.", "1/ε of rutile, anatase, SnO₂ and GeO₂ at room temperature, in r²SCAN+rVV10, PBEsol and the LDA: 7 values are off by a mean 27%, 31% and 21%, or with signs −23%, −31% and −19% (mark 20%). That misses.", "1/ε of rutile, titanates and BaZrO₃ under 50 K, in r²SCAN+rVV10, PBEsol and the LDA: 6 values are off by a mean 32%, 49% and 31%, or with signs −27%, −49% and −2.7% (mark 20%). That misses.", "1/ε between undoped oxides or their axes, in r²SCAN+rVV10, PBEsol and the LDA: 20 changes are off by 23%, 24% and 26% of their mean size (mark 50%); the sign is right in 20, 20 and 20 of 20 (mark 80%). That passes. Scored again afterwards, with each polar cell's own permittivity: 20 changes are off by 24%, 26% and 26% of their mean size; the sign is right in 20, 19 and 20 of 20.", "1/ε with doping or alloying, in rutile, perovskites and MgO, where Al in rutile has only a sign, in r²SCAN+rVV10, PBEsol and the LDA: 7 changes are off by 132%, 122% and 136% of their mean size (mark 50%); the sign is right in 8, 5 and 7 of 10 (mark 80%). That misses. Scored again afterwards, with each polar cell's own permittivity: 7 changes are off by 62%, 72% and 63% of their mean size; the sign is right in 8, 6 and 7 of 10.", "SrTiO₃'s permittivity between ±1 MV/cm at room temperature, from a fit that is probably extrapolated, and which of two directions in rutile a field lowers more, in r²SCAN+rVV10, PBEsol and the LDA: 1 value is off by 39%, 54% and 17%, or with signs 39%, 54% and 17% (mark 30%); the sign is right in 1, 1 and 1 of 1 (mark 100%). That misses.", "Undoped oxides' soft modes at room temperature, in r²SCAN+rVV10, PBEsol and the LDA: 11 values are off by a mean 17%, 27% and 15%, or with signs −14%, −27% and −9% (mark 15%). That misses.", "Undoped oxides' lattice constants at room temperature, in r²SCAN+rVV10, PBEsol and the LDA: 12 values are off by a mean 0.2%, 0.3% and 1.2%, or with signs −0.2%, −0.3% and −1.2% (mark 0.5%). That passes.", "Undoped oxides' optical permittivity, which for the first method is PBEsol's on its structure, in r²SCAN+rVV10, PBEsol and the LDA: 7 values are off by a mean 15%, 16% and 15%, or with signs 15%, 16% and 15% (mark 10%). That misses.", "Undoped oxides' gaps, mostly optical ones, in HSE06, the dielectric-dependent hybrid, r²SCAN+rVV10, PBEsol and the LDA: 18 values are off by a mean 8%, 6%, 29%, 42% and 40%, or with signs −2.6%, 3.0%, −29%, −42% and −40% (mark 10%); 11 changes are off by 38%, 20%, 38%, 48% and 43% of their mean size (mark 50%); the sign is right in 10, 11, 10, 9 and 10 of 11 (mark 80%). That passes.", "A ferroelectric cell's permittivity is that of one frozen domain. So a dopant or strain that makes it more polar can lower it here, and yet raise it at room temperature, by bringing the Curie point nearer. No such permittivity has a check against measurements.", "A finer k-mesh moved a soft mode's force constant by up to 0.1 eV/Å² in rutile, anatase and SrTiO₃, which is about 3% of a permittivity of 100, and 30% of one of 1,000. Equivalent axes can differ by as much. Four cases were repeated whole on finer meshes, which moved their gaps by under 1%.", "In the first 63 repeats in Quantum ESPRESSO, with other potentials, PBEsol's 1/ε differed by a median 3%. Soft crystals differed more: KTaO₃'s permittivity was about 330 here and 2,500 there, and BaO's 109 and 75.", "A doped cell is one arrangement, and not an average over them. So the arrangement, and the cell's shape, can decide the sign of a change, and of a trend with the share.", "The learned potential slightly favours polar forms. Of the first 135 cells that were searched again from another seed, two ended lower, by 1 and 4 meV per formula unit. "], "static_permittivity_along_a_b_c": {"r²SCAN+rVV10": [36.8, 24.2, 20.4], "PBEsol": [39.0, 23.7, 20.9], "LDA": [34.7, 28.6, 20.0]}, "mean_static_permittivity": {"r²SCAN+rVV10": 27.1, "PBEsol": 27.9, "LDA": 27.8}, "principal_static_permittivities": {"r²SCAN+rVV10": [17.2, 27.3, 36.9], "PBEsol": [17.3, 27.1, 39.2], "LDA": [17.7, 30.8, 34.8]}, "optical_permittivity_along_a_b_c": {"PBEsol on the r²SCAN+rVV10 structure": [5.58, 5.44, 5.29], "PBEsol": [5.55, 5.39, 5.29], "LDA": [5.61, 5.56, 5.32]}, "along a (the most polarisable axis in PBEsol)": {"static_permittivity's_numerical_range": {"r²SCAN+rVV10": [36.1, 37.6], "PBEsol": [38.1, 40.0], "LDA": [34.1, 35.4]}, "permittivity_between_fields_of_±1_MV_per_cm": {"r²SCAN+rVV10": 36.6, "PBEsol": 38.5, "LDA": 34.4}, "polarisation_gained_in_each_field_uC_per_cm2": {"r²SCAN+rVV10": [3.13, 3.18], "PBEsol": [3.28, 3.36], "LDA": [2.95, 2.97]}, "energy_stored_in_each_field_J_per_cm3": {"r²SCAN+rVV10": [1.56, 1.58], "PBEsol": [1.61, 1.66], "LDA": [1.46, 1.47]}}, "soft_mode_along_a_b_c_per_cm": {"r²SCAN+rVV10": [232, 242, 351], "PBEsol": [70, 233, 372], "LDA": [230, 321, 314]}, "its_share_of_the_ions'_permittivity": {"r²SCAN+rVV10": [0.32, 0.13, 0.1], "PBEsol": [0.1, 0.12, 0.13], "LDA": [0.21, 0.09, 0.16]}, "the_cell's_lowest_and_highest_optical_vibration_per_cm": {"PBEsol": [70, 792]}, "gap_eV": {"r²SCAN+rVV10": 2.61, "PBEsol": 2.27, "LDA": 2.1, "HSE06": 3.78, "dielectric-dependent hybrid": 3.92}, "dielectric-dependent_hybrid's_share_of_exact_exchange": 0.184, "space_group": {"r²SCAN+rVV10": "P1, whose arrangement is itself polar", "PBEsol": "P1, whose arrangement is itself polar", "LDA": "P1, whose arrangement is itself polar"}, "a_b_c_A": {"r²SCAN+rVV10": [3.896, 3.944, 9.666], "PBEsol": [3.89, 3.947, 9.716], "LDA": [3.859, 3.894, 9.646]}, "angles_deg": {"r²SCAN+rVV10": [89.7, 89.4, 89.3], "PBEsol": [89.8, 89.5, 89.3], "LDA": [89.7, 89.4, 89.3]}, "volume_per_formula_unit_A3": {"r²SCAN+rVV10": 37.13, "PBEsol": 37.29, "LDA": 36.23}, "mean_polar_shift_of_Ti_along_a_b_c_A": {"r²SCAN+rVV10": [-0.002, 0.0, -0.021], "PBEsol": [-0.002, -0.001, -0.022], "LDA": [-0.002, -0.003, -0.023]}, "polarisation_of_the_ions'_shifts_by_formal_charges_uC_per_cm2": {"r²SCAN+rVV10": 6.3, "PBEsol": 6.2, "LDA": 6.6}, "what_explains_them_in_r²SCAN+rVV10": {"by_element": {"Ti": {"mean_bond_A": 1.943, "shortest_bond_A": 1.815, "coordination": 5.5, "largest_shift_A": 0.21, "mean_PBEsol_born_charge_along_a_b_c_e": [5.69, 5.52, 5.13]}, "In": {"mean_bond_A": 2.135, "shortest_bond_A": 2.081, "coordination": 5.9, "largest_shift_A": 0.08, "mean_PBEsol_born_charge_along_a_b_c_e": [3.96, 3.7, 3.74]}, "O": {"largest_shift_A": 0.3, "mean_PBEsol_born_charge_along_a_b_c_e": [-2.75, -2.65, -2.51]}, "Li": {"mean_bond_A": 1.963, "shortest_bond_A": 1.918, "coordination": 4.5, "largest_shift_A": 0.45, "mean_PBEsol_born_charge_along_a_b_c_e": [0.95, 0.97, 0.95]}}, "framework's_bonds": {"ideal": 48, "lost": 0, "new": 0}, "valence_edge": {"over_the_mean_potential_at_the_oxygen_cores_eV": 122.36, "elements'_shares": {"O": 0.95}}, "conduction_edge": {"over_the_mean_potential_at_the_oxygen_cores_eV": 124.97, "elements'_shares": {"Ti": 0.92, "O": 0.08}}}, "changes": {"from": "anatase TiO₂, stress-free", "1000 over the mean static permittivity": {"r²SCAN+rVV10": 15.9, "PBEsol": 16.6, "LDA": 13.6, "methods_agree_on_the_sign": "yes"}, "the permittivity between fields of ±1 MV/cm along the most polarisable axis": {"r²SCAN+rVV10": -20.7, "PBEsol": -24.1, "LDA": -18.7, "methods_agree_on_the_sign": "yes"}, "the gap, in eV": {"r²SCAN+rVV10": 0.06, "PBEsol": 0.13, "LDA": -0.01, "HSE06": 0.09, "dielectric-dependent hybrid": 0.42, "methods_agree_on_the_sign": "too close to tell"}}, "r²SCAN+rVV10_structure": {"cell_A": [[3.92, 3.968, 0.03], [3.872, -3.92, 0.009], [-0.049, -0.027, -9.666]], "fractional_positions": {"Ti": "0.0178 0.4719 0.5061; 0.5200 0.9887 0.5077; 0.2466 0.2461 0.2471; 0.9984 0.9968 0.9885; 0.2255 0.7790 0.7430; 0.7423 0.2667 0.7501", "In": "0.7486 0.7500 0.2498; 0.4952 0.5006 0.9887", "O": "0.0107 0.4840 0.3044; 0.0033 0.5034 0.7050; 0.9991 0.0055 0.7752; 0.4804 0.0106 0.3044; 0.2362 0.2368 0.0460; 0.2631 0.2594 0.4756; 0.4978 0.0014 0.7046; 0.0312 0.9867 0.2061; 0.2528 0.7450 0.5303; 0.2414 0.7645 0.9357; 0.5071 0.4964 0.7574; 0.7510 0.2497 0.5374; 0.7657 0.7659 0.0297; 0.7363 0.7398 0.4767; 0.7657 0.2438 0.9428; 0.4632 0.5093 0.2137", "Li": "0.2461 0.7486 0.2810; 0.5046 0.4996 0.5428"}}, "run_times": ["a search with the learned potential PET-MAD (26 atoms): 164 s on 16 vCPUs (AMD EPYC).", "a search with the learned potential PET-MAD (26 atoms): 175 s on 32 vCPUs (Intel Xeon).", "PBEsol relaxation in VASP, 7 runs (26 atoms): 109 to 335 s each on 16 vCPUs (AMD EPYC).", "PBEsol forces on displaced atoms in VASP, 7 runs (26 atoms): 1,063 to 1,606 s each on 16 vCPUs (AMD EPYC, Intel Xeon).", "r²SCAN+rVV10 relaxation in VASP (26 atoms): 892 s on 16 vCPUs (AMD EPYC).", "PBEsol permittivity and Born charges by perturbation theory in VASP, 2 runs (26 atoms): 848 to 995 s each on 16 vCPUs (AMD EPYC, Intel Xeon).", "r²SCAN+rVV10 forces on displaced atoms in VASP, 5 runs (26 atoms): 798 to 1,090 s each on 16 vCPUs (AMD EPYC, Intel Xeon).", "r²SCAN+rVV10 relaxation under constant forces in VASP, 2 runs (26 atoms): 572 to 907 s each on 16 vCPUs (AMD EPYC).", "r²SCAN+rVV10 levels on a fine mesh in VASP (26 atoms): 408 s on 16 vCPUs (AMD EPYC).", "PBEsol relaxation under constant forces in VASP, 2 runs (26 atoms): 156 to 161 s each on 16 vCPUs (AMD EPYC, Intel Xeon).", "PBEsol levels on a fine mesh in VASP, 2 runs (26 atoms): 206 to 386 s each on 16 vCPUs (AMD EPYC, Intel Xeon).", "LDA relaxation in VASP (26 atoms): 271 s on 16 vCPUs (AMD EPYC).", "LDA forces on displaced atoms in VASP, 3 runs (26 atoms): 394 to 547 s each on 16 vCPUs (AMD EPYC).", "LDA permittivity and Born charges by perturbation theory in VASP (26 atoms): 1,057 s on 16 vCPUs (AMD EPYC).", "LDA relaxation under constant forces in VASP, 2 runs (26 atoms): 118 to 140 s each on 16 vCPUs (AMD EPYC).", "LDA levels on a fine mesh in VASP (26 atoms): 321 s on 16 vCPUs (AMD EPYC).", "HSE06 single point in VASP (26 atoms): 1,004 s on 32 vCPUs (AMD EPYC).", "dielectric-dependent hybrid single point in VASP (26 atoms): 717 s on 32 vCPUs (AMD EPYC)."]}